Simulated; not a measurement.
{"formula": "MgAu5", "space_group": "C2/m", "property": "electric field gradients and quadrupole couplings", "method": {"name": "r²SCAN", "program": "dft", "known_error": "These runs use's own PAW data, which differ from the ground state's."}, "notes": ["The gradients are for atoms at rest. Vzz is the tensor's principal value of largest size. A coupling is the size of eQVzz/h, for the isotope's tabulated quadrupole moment Q (Stone, IAEA, INDC(NDS)-0833, 2021). A site's number counts its element's sites in the structure's order.", "Spin–orbit coupling is left out, which can move the gradients at and beside Au. In our tests it moved some heavy elements' by next to nothing, and Bi's in Bi₂Se₃ by over half."], "caution": "Some of these results are doubtful; see the notes after them.", "structure": {"cell": {"a": 9.344, "b": 4.073, "c": 5.787, "beta": 108.72}, "sites": [["Mg", "2a", 0, 0, 0], ["Au", "2c", 0, 0, 0.5], ["Au", "4i", 0.3339, 0, 0.1648], ["Au", "4i", 0.3385, 0, 0.6732]], "relaxed_in": "r²SCAN", "starting_structure": "a calculated one from the Alexandria database"}, "values": {"sites": {"Mg": {"Vzz_1e21_V_per_m2": -0.31, "asymmetry": 0.63, "isotope": "25Mg", "quadrupole_coupling_size_MHz": 1.48, "highest_NQR_line_MHz": 0.417}, "Au1": {"Vzz_1e21_V_per_m2": 9.91, "asymmetry": 0.43, "Vzz_axis": "along c (towards a neighbouring Mg)", "isotope": "197Au", "quadrupole_coupling_size_MHz": 131, "highest_NQR_line_MHz": 67.5}, "Au2": {"Vzz_1e21_V_per_m2": -5.41, "asymmetry": 0.69, "Vzz_axis": "at 28° to its shortest bond (to Au)", "isotope": "197Au", "quadrupole_coupling_size_MHz": 71.6, "highest_NQR_line_MHz": 38.6}, "Au3": {"Vzz_1e21_V_per_m2": -8.19, "asymmetry": 0.32, "Vzz_axis": "at 36° to its shortest bond (to Au)", "isotope": "197Au", "quadrupole_coupling_size_MHz": 108, "highest_NQR_line_MHz": 55.1}}}, "ground_state": {"method": "r²SCAN", "program": "dft", "energy_above_hull_meV_per_atom": 11, "magnetic_order": "none"}, "notes_on_the_results": {"notes": ["By Löwdin's projections in the DFT code, Au1's d orbitals hold 9.78 electrons, and dxy + dx²−y² − (dxz + dyz)/2 − dz² is 0.00, with z along the axis of Vzz; Au2's d orbitals hold 9.78 electrons, and dxy + dx²−y² − (dxz + dyz)/2 − dz² is +0.01, with z along the axis of Vzz; Au3's d orbitals hold 9.80 electrons, and dxy + dx²−y² − (dxz + dyz)/2 − dz² is +0.01, with z along the axis of Vzz. These counts move charge from anions to cations, so they compare only between sites with like neighbours, and to about 0.03 electron. A positive imbalance makes Vzz more positive, but uneven p orbitals, which aren't counted, often outweigh it.", "The gradient at Au1, Au2 and Au3 is less sure than the known error says. Those of linear gold(I) were 11 to 38% too small, and those of square-planar gold(III) up to 1.9 mm/s off, most of all where the measured one is near zero.", "At Mg, a coarser mesh of k-points may change the gradient by up to a quarter, or by 0.04 × 10²¹ V/m² where it is small.", "The remaining notes are on the crystal's structure and ground state.", "Another structure of this formula, one from Alexandria in space group Cmmm, lies 7 meV per atom below the crystal."]}, "run_times": {"this_property": ["r²SCAN single point with electric field gradients (6 atoms, 3,840 k-points): 64 s on 16 vCPUs (Intel Xeon).", "r²SCAN single point with electric field gradients on a coarser k-mesh as a check (6 atoms, 1,944 k-points): 2.0 min on 4 vCPUs (Intel Xeon).", "r²SCAN single point (6 atoms, 972 k-points): 43 s on 4 vCPUs (AMD EPYC).", "Together these used 28 vCPU-minutes."]}}